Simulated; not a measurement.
{"formula": "Ni21B6Sb2", "space_group": "Fm-3m", "property": "magnetic ordering temperature, exchange couplings and magnons", "method": {"name": "r²SCAN linear response, with a classical Monte Carlo", "program": "The DFT code and UppASD 6.0.2"}, "notes": ["The spins are turned slightly, with all the electrons free to relax, and the energy is mapped on E = −Σ J e·e over pairs of unit vectors, so a positive J favours parallel spins.", "The Curie–Weiss temperature is much rougher than an ordering temperature, and can have the wrong sign where couplings compete.", "A coupling's neighbours are the number of such pairs that an atom of its first site has, on average.", "An element's sites are numbered as they come in the structure.", "The values leave out spin–orbit coupling.", "The remaining notes are on the crystal's structure and ground state.", "r²SCAN can give a metal moments that are too large, or that the real one lacks, and can choose the wrong order."], "caution": "Some of these results are doubtful; see the notes after them.", "values": {"curie_temperature_K": 85, "mean_field_temperature_K": 103, "curie_weiss_temperature_K": 103, "model_keeps_the_order": true, "magnon_bandwidth_meV": 53, "spin_wave_stiffness_meV_Å2": 406, "exchange_stiffness_pJ_per_m": 0.76, "mean_spins_with_what_they_induce_μB": {"Ni1": 1.34}, "chief_couplings": [{"pair": "Ni1–Ni1", "distance_Å": 7.42, "neighbours": 12, "J_meV": 2.04}, {"pair": "Ni1–Ni1", "distance_Å": 10.49, "neighbours": 6, "J_meV": 0.4}, {"pair": "Ni1–Ni1", "distance_Å": 12.85, "neighbours": 24, "J_meV": -0.1}, {"pair": "Ni1–Ni1", "distance_Å": 14.84, "neighbours": 12, "J_meV": 0.22}]}, "structure": {"cell": {"a": 10.492}, "sites": [["Ni", "4a", 0, 0, 0], ["Ni", "32f", 0.3843, 0.3843, 0.3843], ["Ni", "48h", 0, 0.168, 0.168], ["B", "24e", 0.272, 0, 0], ["Sb", "8c", 0.25, 0.25, 0.25]], "relaxed_in": "r²SCAN", "starting_structure": "a measured one from the Crystallography Open Database"}, "ground_state": {"method": "r²SCAN", "program": "dft", "energy_above_hull_meV_per_atom": 0, "magnetic_order": "ferromagnetic"}, "notes_on_the_results": {"notes": ["In this calculation it is a metal.", "All of one atom's couplings add up to: Ni1 +26.7 meV. The model fades them out between 12 and 24 Å, and each sum is of the faded ones, though the chief couplings are given whole.", "In the model this order is stable against every small turn, so no spiral, canting or other order lies lower.", "The magnons are from linear spin-wave theory without anisotropy. The higher magnons would be broadened by the electrons' spin flips.", "The response is on a k-mesh of 343 points, with a smearing of 0.1 eV.", "A metal's distant couplings converge slowly. In our test on 142 metals of up to 16 atoms, by the force theorem, a k-mesh 1.5 times as fine, with the couplings faded out by 36 Å, changed the mean-field temperature by a median 1%. It changed those stiffnesses and magnon speeds that we would give as values by a median 3%, and one in ten by over 14%, and it reversed the order's stability against small turns in 9 of the metals."]}, "run_times": {"this_property": ["r²SCAN single point (29 atoms, 4×4×4 k-mesh, spin-polarised, light settings): 26 s on 4 vCPUs (AMD EPYC).", "r²SCAN single point with exchange couplings (29 atoms, 7×7×7 k-mesh, spin-polarised): 6.7 min on 16 vCPUs (Intel Xeon).", "UppASD, classical Heisenberg Monte Carlo temperature scan with the model's ground state and spin waves (1 spin and 100 couplings per cell, supercells of some thousands of spins): 2.4 min on 2 vCPUs (AMD EPYC).", "Together these used 1.9 vCPU-hours."]}}